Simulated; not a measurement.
{"material": "W on ZnSe(110)", "family": "semiconductors under one contact", "design": {"semiconductor": "ZnSe", "face": "(110)", "contact": "W"}, "name": "W on ZnSe(110)", "semiconductor": "ZnSe", "semiconductor_face": "(110)", "contact": "W", "contact_structure": "bcc", "contact_space_group": "Im-3m", "spin": "none, so any magnetic order is left out", "terminating_element": null, "segregated_element": null, "method": "Periodic cells of alternating semiconductor and contact, each with two interfaces and its own orientation of the contact, which takes the strain. The learned potential PET-MAD chose each cell's endings and arrangement. Our DFT code then relaxed all but the semiconductor's middle in r²SCAN (PAW, 480 eV). A barrier joins r²SCAN's Fermi level to the bulk's HSE06 band edges through the electrostatic potential in that middle, with spin–orbit coupling in the valence edge. It and the interface energy are means of the cell's two interfaces. The interface energy is against the bulk semiconductor and the strained contact, whose strain energy is the learned potential's, at the chemical potentials given, and against the pure element for any added atoms. A relaxation has settled once its forces are under 0.12 eV/Å and the next step promises under 0.03 eV, or once they are under 0.35 eV/Å and two steps have gained under 0.03 eV.", "check_against_measurements": {"summary": "The calculated electron barriers were compared with 84 published values, for cleanly laid metals and a few silicides on 16 semiconductors, and their difference between two semiconductors under one contact was 0.42 eV off (root mean square), or 0.38 eV without two partly finished cases. Diamond, SiC, GaN and ZnO were then set aside, as their barriers had been 0.6 to 1.2 eV off in separate checks of changing the contact, and on the other eleven it was 0.30 eV off, against 0.58 eV for predicting none, with barriers that were 0.16 eV too low on average, and nearly 0.4 eV on ZnS, ZnTe and CdTe. The difference between two contacts on one III–V crystal was worse than predicting none, and so was that between two nitrides or other such compounds on Si or Ge. On Ge, counting a later comparison, six of the seven contacts that were calculated under 0.35 eV measure 0.49 to 0.60. The ordered alloys, InAs, GaSb, AlSb, AlP, BP, BAs, BeTe, CdSe, the polar faces of CdS, compound contacts on any of these but Si and Ge, hole barriers, interface energies and the effect of changing the face are unchecked.", "properties": {"electron barrier": {"bar": "missed, with an error in a change of 0.42 eV, against a bar of 0.40 and 1.50 for predicting no change, once two partly finished cases are counted", "least_change_taken_as_resolved": "0.45 eV"}}, "failed": {"a barrier's change between two contacts on one III–V crystal": "an error in a change of 0.22 eV, against a bar of 0.40 and 0.17 for predicting no change", "a barrier's change between two nitrides or other such compounds on Si or Ge": "an error in a change of 0.36 eV, against a bar of 0.40 and 0.26 for predicting no change"}}, "notes": ["every interface is clean and at 0 K; the search lets the outer 3 to 4 Å of each crystal mix, which for a reactive metal can take up most or all of the contact, as that may be only 11 Å thick", "the search is short and can miss the lowest arrangement, and the barriers have no image lowering or band bending", "the k-mesh is shifted to leave out the zone's centre, so states at a band's very edge aren't sampled; a negative barrier means that the Fermi level lies in the band, and its size is rough", "VASP supplied the band edges' small steps from the k-mesh to the true extrema, and the spin–orbit shift"], "caution": "Some of these results are doubtful; see the notes after them.", "electron_barrier_eV": 0.65, "hole_barrier_eV": 1.64, "hse06_band_gap_eV": 2.29, "interface_energy_J_per_m2": 2.21, "values_are": "means over the cells", "cells_without_a_result": 0, "barrier_standard_error_eV": 0.22, "barrier_standard_error_is": "from these cells' scatter", "chemical_potentials_against_the_elements_eV": {"Zn": -0.85, "Se": -0.85, "W": 0.0}, "cells": [{"contact_face": "(110)", "contact_strains_percent": [3.2, 3.2], "area_angstrom2": 45.4, "formula": "Se30W42Zn26", "electron_barrier_eV": 0.26, "hole_barrier_eV": 2.03, "interface_energy_J_per_m2": 2.09, "k_mesh": [6, 4, 1], "largest_force_eV_per_angstrom": 0.035, "relaxation_settled": true, "thickest_mixed_layer_angstrom": 0.0, "contact_atoms": 42, "contact_atoms_over_3.6_angstrom_from_the_semiconductors": 30, "structure_from_the_learned_potential": {"lattice_angstrom": [[0.0, 5.667, 0.0], [-8.015, 0.0, 0.0], [3.326, -0.946, 44.014]], "species": ["W", "W", "W", "W", "W", "W", "W", "W", "W", "W", "W", "W", "Se", "Se", "Se", "Zn", "Se", "Se", "Zn", "Zn", "Zn", "Zn", "Se", "Se", "Se", "Se", "Zn", "Zn", "Se", "Se", "Zn", "Zn", "Se", "Se", "Zn", "Zn", "Se", "Se", "Zn", "Zn", "Se", "Se", "Zn", "Zn", "Se", "Se", "Zn", "Zn", "Se", "Se", "Zn", "Zn", "Se", "Se", "Zn", "Zn", "Zn", "Zn", "Se", "Se", "Zn", "Zn", "Se", "Se", "Zn", "Se", "Se", "Se", "W", "W", "W", "W", "W", "W", "W", "W", "W", "W", "W", "W", "W", "W", "W", "W", "W", "W", "W", "W", "W", "W", "W", "W", "W", "W", "W", "W", "W", "W"], "cartesian_positions_angstrom": [[-4.067, 0.397, -16.66], [-6.75, 2.346, -16.646], [-4.045, 3.26, -16.627], [-1.365, 4.168, -16.632], [-1.379, 1.35, -16.619], [-6.729, 5.134, -16.558], [-5.418, 1.494, -14.571], [-2.607, 5.099, -14.518], [-2.801, 2.18, -14.495], [-8.005, 0.49, -14.416], [-5.38, 4.284, -14.377], [-8.132, 3.244, -14.362], [-4.066, 0.408, -12.715], [-2.016, 3.539, -12.596], [-7.096, 4.666, -12.446], [-6.786, 2.064, -12.328], [-1.92, 1.462, -10.065], [-6.075, 1.512, -10.028], [-3.96, 0.266, -9.898], [-0.013, 0.122, -9.709], [-2.027, 2.77, -8.034], [-5.993, 2.885, -7.963], [-4.002, 4.276, -8.097], [-0.015, 4.19, -7.968], [-6.011, 1.417, -6.011], [-2.004, 1.417, -6.011], [-4.007, 0.0, -6.011], [0.0, 0.0, -6.011], [-4.007, 4.25, -4.007], [0.0, 4.25, -4.007], [-2.004, 2.834, -4.007], [-6.011, 2.834, -4.007], [-2.004, 1.417, -2.004], [-6.011, 1.417, -2.004], [0.0, 0.0, -2.004], [-4.007, 0.0, -2.004], [0.0, 4.25, 0.0], [-4.007, 4.25, 0.0], [-6.011, 2.834, 0.0], [-2.004, 2.834, 0.0], [-6.011, 1.417, 2.004], [-2.004, 1.417, 2.004], [-4.007, 0.0, 2.004], [0.0, 0.0, 2.004], [-4.007, 4.25, 4.007], [0.0, 4.25, 4.007], [-2.004, 2.834, 4.007], [-6.011, 2.834, 4.007], [-2.004, 1.417, 6.011], [-6.011, 1.417, 6.011], [0.0, 0.0, 6.011], [-4.007, 0.0, 6.011], [-4.025, 4.248, 8.01], [-7.994, 4.244, 8.034], [-2.008, 2.861, 7.97], [-6.001, 2.798, 8.03], [0.012, 5.725, 9.972], [-4.02, 5.602, 10.038], [-2.019, 1.367, 9.94], [-6.0, 1.434, 10.12], [-2.01, 2.945, 11.695], [-5.959, 3.108, 11.911], [-0.065, 4.343, 12.03], [-3.911, 4.292, 12.068], [-0.798, 4.88, 14.329], [-1.085, 1.828, 14.445], [-4.027, 0.709, 14.592], [-6.07, 3.26, 14.717], [-2.129, 0.419, 16.363], [-7.388, 1.465, 16.385], [-1.997, 3.324, 16.423], [-4.812, 5.02, 16.496], [-4.621, 2.263, 16.52], [-7.43, 4.326, 16.577], [-0.727, 2.303, 18.565], [-3.391, 4.187, 18.623], [-6.058, 0.431, 18.632], [-3.378, 1.338, 18.638], [-0.748, 5.183, 18.651], [-6.08, 3.238, 18.663], [-7.418, 4.192, 20.816], [-7.411, 1.362, 20.819], [-2.064, 0.422, 20.81], [-4.741, 5.137, 20.815], [-2.067, 3.249, 20.819], [-4.739, 2.305, 20.827], [-0.732, 5.138, 23.008], [-0.734, 2.302, 23.007], [-3.405, 1.357, 23.009], [-6.075, 0.413, 23.01], [-3.401, 4.191, 23.011], [-6.076, 3.245, 23.011], [-2.078, 0.412, 25.202], [-2.07, 3.248, 25.198], [-4.738, 2.308, 25.208], [-7.415, 1.357, 25.204], [-4.741, 5.134, 25.201], [-7.413, 4.192, 25.192]]}, "structure_relaxed_in_r2scan": {"lattice_angstrom": [[0.0, 5.667, 0.0], [-8.015, 0.0, 0.0], [3.314, -0.942, 44.013]], "species": ["W", "W", "W", "W", "W", "W", "W", "W", "W", "W", "W", "W", "Se", "Se", "Se", "Zn", "Se", "Se", "Zn", "Zn", "Zn", "Zn", "Se", "Se", "Se", "Se", "Zn", "Zn", "Se", "Se", "Zn", "Zn", "Se", "Se", "Zn", "Zn", "Se", "Se", "Zn", "Zn", "Se", "Se", "Zn", "Zn", "Se", "Se", "Zn", "Zn", "Se", "Se", "Zn", "Zn", "Se", "Se", "Zn", "Zn", "Zn", "Zn", "Se", "Se", "Zn", "Zn", "Se", "Se", "Zn", "Se", "Se", "Se", "W", "W", "W", "W", "W", "W", "W", "W", "W", "W", "W", "W", "W", "W", "W", "W", "W", "W", "W", "W", "W", "W", "W", "W", "W", "W", "W", "W", "W", "W"], "cartesian_positions_angstrom": [[-4.034, 0.41, -16.667], [-6.706, 2.355, -16.639], [-4.001, 3.284, -16.632], [-1.337, 4.183, -16.608], [-1.344, 1.359, -16.593], [-6.69, 5.143, -16.573], [-5.31, 1.496, -14.574], [-2.614, 5.125, -14.473], [-2.778, 2.214, -14.48], [-7.984, 0.493, -14.427], [-5.378, 4.244, -14.414], [-8.103, 3.221, -14.358], [-4.085, 0.389, -12.668], [-1.968, 3.566, -12.582], [-7.081, 4.674, -12.472], [-6.752, 2.015, -12.386], [-1.94, 1.45, -10.065], [-6.086, 1.522, -10.03], [-3.992, 0.251, -9.934], [-0.019, 0.152, -9.668], [-2.044, 2.766, -8.064], [-5.992, 2.886, -7.99], [-4.004, 4.281, -8.083], [-0.024, 4.185, -7.948], [-6.011, 1.417, -6.011], [-2.004, 1.417, -6.011], [-4.007, 0.0, -6.011], [0.0, 0.0, -6.011], [-4.007, 4.25, -4.007], [0.0, 4.25, -4.007], [-2.004, 2.834, -4.007], [-6.011, 2.834, -4.007], [-2.004, 1.417, -2.004], [-6.011, 1.417, -2.004], [0.0, 0.0, -2.004], [-4.007, 0.0, -2.004], [0.0, 4.25, 0.0], [-4.007, 4.25, 0.0], [-6.011, 2.834, 0.0], [-2.004, 2.834, 0.0], [-6.011, 1.417, 2.004], [-2.004, 1.417, 2.004], [-4.007, 0.0, 2.004], [0.0, 0.0, 2.004], [-4.007, 4.25, 4.007], [0.0, 4.25, 4.007], [-2.004, 2.834, 4.007], [-6.011, 2.834, 4.007], [-2.004, 1.417, 6.011], [-6.011, 1.417, 6.011], [0.0, 0.0, 6.011], [-4.007, 0.0, 6.011], [-4.036, 4.252, 8.001], [-8.006, 4.25, 8.027], [-2.019, 2.868, 7.983], [-6.014, 2.804, 8.044], [0.0, 5.725, 9.999], [-4.049, 5.598, 10.062], [-2.041, 1.362, 9.924], [-6.016, 1.439, 10.108], [-2.035, 2.984, 11.655], [-6.009, 3.088, 11.953], [-0.092, 4.357, 12.035], [-3.953, 4.283, 12.064], [-0.768, 4.836, 14.392], [-1.088, 1.84, 14.473], [-3.994, 0.727, 14.579], [-6.118, 3.198, 14.668], [-2.111, 0.388, 16.36], [-7.404, 1.395, 16.409], [-2.008, 3.317, 16.427], [-4.799, 5.053, 16.48], [-4.628, 2.3, 16.471], [-7.321, 4.328, 16.58], [-0.7, 2.306, 18.573], [-3.37, 4.193, 18.594], [-6.025, 0.455, 18.632], [-3.361, 1.346, 18.614], [-0.718, 5.178, 18.638], [-6.054, 3.245, 18.662], [-7.402, 4.196, 20.812], [-7.398, 1.367, 20.816], [-2.044, 0.427, 20.809], [-4.728, 5.142, 20.811], [-2.049, 3.261, 20.821], [-4.706, 2.319, 20.826], [-0.714, 5.153, 23.014], [-0.712, 2.308, 23.009], [-3.395, 1.359, 22.999], [-6.054, 0.419, 23.002], [-3.375, 4.202, 23.009], [-6.061, 3.252, 23.007], [-2.058, 0.42, 25.205], [-2.06, 3.254, 25.19], [-4.718, 2.318, 25.199], [-7.398, 1.376, 25.206], [-4.724, 5.148, 25.194], [-7.382, 4.206, 25.188]]}}, {"contact_face": "(110)", "contact_strains_percent": [2.7, -4.2], "area_angstrom2": 90.8, "formula": "Se59W78Zn53", "electron_barrier_eV": 0.29, "hole_barrier_eV": 2.01, "interface_energy_J_per_m2": 2.13, "rough_electron_barriers_at_the_semiconductors_upper_and_lower_faces_from_the_field_in_its_middle_eV": [0.59, -0.02], "k_mesh": [4, 2, 1], "largest_force_eV_per_angstrom": 0.114, "relaxation_settled": true, "thickest_mixed_layer_angstrom": 0.0, "contact_atoms": 78, "contact_atoms_over_3.6_angstrom_from_the_semiconductors": 52, "structure_from_the_learned_potential": {"lattice_angstrom": [[4.007, 5.667, 0.0], [-12.022, 5.667, 0.0], [1.134, 0.338, 42.306]], "species": ["W", "W", "W", "W", "W", "W", "W", "W", "W", "W", "W", "W", "W", "W", "W", "W", "W", "W", "W", "W", "W", "W", "W", "W", "W", "W", "Se", "Se", "Se", "Se", "Se", "Se", "Zn", "Zn", "Zn", "Se", "Zn", "Se", "Se", "Se", "Zn", "Zn", "Zn", "Zn", "Zn", "Zn", "Se", "Zn", "Se", "Se", "Se", "Se", "Se", "Se", "Se", "Zn", "Zn", "Zn", "Zn", "Se", "Se", "Se", "Se", "Zn", "Zn", "Zn", "Zn", "Se", "Se", "Se", "Se", "Zn", "Zn", "Zn", "Zn", "Se", "Se", "Se", "Se", "Zn", "Zn", "Zn", "Zn", "Se", "Se", "Se", "Se", "Zn", "Zn", "Zn", "Zn", "Se", "Se", "Se", "Se", "Zn", "Zn", "Zn", "Zn", "Se", "Se", "Se", "Se", "Zn", "Zn", "Zn", "Zn", "Se", "Se", "Se", "Se", "Zn", "Zn", "Zn", "Zn", "Zn", "Zn", "Zn", "Zn", "Se", "Se", "Se", "Se", "Zn", "Zn", "Se", "Se", "Zn", "Se", "Zn", "Se", "Zn", "Zn", "Se", "Se", "Se", "Se", "Se", "W", "W", "W", "W", "W", "W", "W", "W", "W", "W", "W", "W", "W", "W", "W", "W", "W", "W", "W", "W", "W", "W", "W", "W", "W", "W", "W", "W", "W", "W", "W", "W", "W", "W", "W", "W", "W", "W", "W", "W", "W", "W", "W", "W", "W", "W", "W", "W", "W", "W", "W", "W"], "cartesian_positions_angstrom": [[-7.184, 4.146, -16.943], [-9.341, 6.354, -16.902], [-1.02, 7.626, -16.896], [-3.81, 7.186, -16.889], [3.901, 5.882, -16.874], [-6.594, 6.768, -16.877], [-5.967, 9.383, -16.874], [-2.288, 2.398, -16.868], [0.49, 2.872, -16.859], [-4.428, 4.582, -16.873], [1.102, 5.439, -16.851], [-8.746, 8.946, -16.839], [-1.656, 5.016, -16.833], [-1.229, 1.273, -14.745], [-2.15, 8.716, -14.732], [-4.902, 8.264, -14.709], [-8.213, 5.197, -14.696], [-6.964, 10.51, -14.682], [-10.453, 7.436, -14.654], [-2.693, 6.119, -14.661], [-5.484, 5.68, -14.616], [-3.397, 3.507, -14.574], [0.045, 6.556, -14.541], [-0.591, 3.889, -14.53], [-7.68, 7.882, -14.52], [2.242, 4.394, -14.488], [-9.08, 6.478, -12.789], [-3.625, 9.278, -12.686], [-0.025, 2.047, -12.695], [-8.076, 9.701, -12.567], [-3.906, 5.128, -12.597], [0.565, 5.034, -12.543], [-1.477, 7.516, -12.49], [-2.603, 2.123, -12.436], [-6.021, 7.466, -12.416], [-1.911, 7.07, -10.119], [-3.946, 5.697, -10.102], [-6.009, 7.051, -10.046], [-2.066, 1.489, -10.052], [-10.054, 7.252, -9.931], [0.058, 5.649, -9.951], [0.019, 0.239, -9.785], [-8.119, 5.971, -9.566], [-1.932, 8.476, -8.028], [-6.024, 8.524, -7.991], [-2.043, 2.853, -7.978], [-4.004, 4.291, -8.105], [-10.055, 8.528, -7.92], [-8.034, 9.918, -8.04], [-0.033, 4.242, -8.022], [-7.985, 4.178, -8.016], [-6.011, 7.084, -6.011], [-2.004, 7.084, -6.011], [-10.018, 7.084, -6.011], [-2.004, 1.417, -6.011], [-8.014, 5.667, -6.011], [-4.007, 5.667, -6.011], [-8.014, 11.334, -6.011], [0.0, 5.667, -6.011], [-8.014, 4.25, -4.007], [-4.007, 4.25, -4.007], [-8.014, 9.918, -4.007], [0.0, 4.25, -4.007], [-6.011, 8.501, -4.007], [-2.004, 8.501, -4.007], [-10.018, 8.501, -4.007], [-2.004, 2.834, -4.007], [-6.011, 7.084, -2.004], [-2.004, 7.084, -2.004], [-10.018, 7.084, -2.004], [-2.004, 1.417, -2.004], [-8.014, 5.667, -2.004], [-4.007, 5.667, -2.004], [0.0, 0.0, -2.004], [0.0, 5.667, -2.004], [-8.014, 4.25, 0.0], [-4.007, 4.25, 0.0], [-8.014, 9.918, 0.0], [0.0, 4.25, 0.0], [-6.011, 8.501, 0.0], [-2.004, 8.501, 0.0], [-10.018, 8.501, 0.0], [-2.004, 2.834, 0.0], [-6.011, 7.084, 2.004], [-2.004, 7.084, 2.004], [-10.018, 7.084, 2.004], [-2.004, 1.417, 2.004], [-8.014, 5.667, 2.004], [-4.007, 5.667, 2.004], [-8.014, 11.334, 2.004], [0.0, 5.667, 2.004], [-8.014, 4.25, 4.007], [-4.007, 4.25, 4.007], [-8.014, 9.918, 4.007], [0.0, 4.25, 4.007], [-6.011, 8.501, 4.007], [-2.004, 8.501, 4.007], [2.004, 2.834, 4.007], [-2.004, 2.834, 4.007], [-6.011, 7.084, 6.011], [-2.004, 7.084, 6.011], [-10.018, 7.084, 6.011], [-2.004, 1.417, 6.011], [-8.014, 5.667, 6.011], [-4.007, 5.667, 6.011], [-8.014, 11.334, 6.011], [0.0, 5.667, 6.011], [-4.002, 4.261, 7.981], [-8.027, 9.9, 8.014], [-8.004, 4.238, 8.028], [-0.002, 4.248, 8.042], [-1.986, 8.501, 7.994], [-2.013, 2.837, 8.005], [-10.026, 8.485, 8.013], [-6.006, 8.488, 8.024], [-3.985, 5.723, 9.932], [-8.06, 11.356, 9.962], [0.018, 5.695, 10.016], [-8.002, 5.569, 10.09], [-10.007, 6.99, 9.992], [-2.014, 1.437, 10.056], [-6.038, 7.091, 10.061], [-1.972, 7.114, 10.033], [-5.997, 3.25, 11.652], [-5.945, 8.678, 11.898], [-3.975, 4.464, 11.953], [-8.091, 9.91, 11.977], [-2.127, 2.964, 11.952], [0.061, 4.118, 11.988], [-9.982, 8.357, 11.951], [-8.025, 4.38, 12.219], [-8.353, 10.64, 14.249], [0.532, 4.482, 14.295], [-2.226, 1.854, 14.35], [-9.907, 7.208, 14.324], [-2.146, 5.812, 14.494], [-6.485, 7.984, 14.497], [-5.385, 3.284, 14.565], [2.222, 5.802, 16.318], [-8.193, 6.68, 16.262], [1.695, 3.174, 16.332], [-3.838, 2.304, 16.367], [-2.654, 7.537, 16.382], [-11.014, 6.194, 16.402], [-1.065, 2.783, 16.437], [-4.804, 9.719, 16.46], [-3.352, 4.897, 16.47], [-7.553, 9.309, 16.46], [-0.561, 5.372, 16.487], [-5.372, 7.075, 16.531], [-6.112, 4.546, 16.552], [-9.286, 7.754, 18.601], [-0.042, 1.655, 18.618], [-9.902, 5.156, 18.625], [-2.21, 3.817, 18.652], [-1.603, 6.461, 18.667], [1.191, 6.877, 18.656], [-3.757, 8.646, 18.673], [-8.694, 10.376, 18.647], [-6.529, 8.189, 18.669], [-4.998, 3.385, 18.68], [0.589, 4.272, 18.66], [-4.348, 6.002, 18.72], [-7.159, 5.606, 18.71], [-7.611, 9.292, 20.91], [-10.994, 6.237, 20.901], [2.266, 5.796, 20.904], [1.641, 3.177, 20.902], [-1.127, 2.739, 20.908], [-3.901, 2.298, 20.914], [-2.671, 7.538, 20.927], [-0.509, 5.351, 20.916], [-3.282, 4.916, 20.923], [-6.066, 4.487, 20.926], [-4.842, 9.722, 20.915], [-5.447, 7.111, 20.933], [-8.231, 6.677, 20.91], [-8.688, 10.374, 23.186], [-0.056, 1.652, 23.175], [1.181, 6.874, 23.183], [0.563, 4.262, 23.183], [-2.203, 3.829, 23.177], [-4.979, 3.39, 23.171], [-3.756, 8.629, 23.17], [-1.592, 6.436, 23.18], [-4.364, 6.015, 23.177], [-7.151, 5.582, 23.164], [-9.926, 5.148, 23.172], [-6.528, 8.205, 23.184], [-9.306, 7.764, 23.174]]}, "structure_relaxed_in_r2scan": {"lattice_angstrom": [[4.007, 5.667, 0.0], [-12.022, 5.667, 0.0], [1.108, 0.322, 42.301]], "species": ["W", "W", "W", "W", "W", "W", "W", "W", "W", "W", "W", "W", "W", "W", "W", "W", "W", "W", "W", "W", "W", "W", "W", "W", "W", "W", "Se", "Se", "Se", "Se", "Se", "Se", "Zn", "Zn", "Zn", "Se", "Zn", "Se", "Se", "Se", "Zn", "Zn", "Zn", "Zn", "Zn", "Zn", "Se", "Zn", "Se", "Se", "Se", "Se", "Se", "Se", "Se", "Zn", "Zn", "Zn", "Zn", "Se", "Se", "Se", "Se", "Zn", "Zn", "Zn", "Zn", "Se", "Se", "Se", "Se", "Zn", "Zn", "Zn", "Zn", "Se", "Se", "Se", "Se", "Zn", "Zn", "Zn", "Zn", "Se", "Se", "Se", "Se", "Zn", "Zn", "Zn", "Zn", "Se", "Se", "Se", "Se", "Zn", "Zn", "Zn", "Zn", "Se", "Se", "Se", "Se", "Zn", "Zn", "Zn", "Zn", "Se", "Se", "Se", "Se", "Zn", "Zn", "Zn", "Zn", "Zn", "Zn", "Zn", "Zn", "Se", "Se", "Se", "Se", "Zn", "Zn", "Se", "Se", "Zn", "Se", "Zn", "Se", "Zn", "Zn", "Se", "Se", "Se", "Se", "Se", "W", "W", "W", "W", "W", "W", "W", "W", "W", "W", "W", "W", "W", "W", "W", "W", "W", "W", "W", "W", "W", "W", "W", "W", "W", "W", "W", "W", "W", "W", "W", "W", "W", "W", "W", "W", "W", "W", "W", "W", "W", "W", "W", "W", "W", "W", "W", "W", "W", "W", "W", "W"], "cartesian_positions_angstrom": [[-7.18, 4.15, -16.913], [-9.333, 6.36, -16.878], [-1.021, 7.629, -16.885], [-3.81, 7.191, -16.875], [3.907, 5.895, -16.852], [-6.592, 6.769, -16.857], [-5.953, 9.395, -16.852], [-2.277, 2.41, -16.855], [0.516, 2.874, -16.833], [-4.425, 4.582, -16.853], [1.109, 5.448, -16.843], [-8.74, 8.961, -16.8], [-1.653, 5.02, -16.838], [-1.2, 1.278, -14.73], [-2.171, 8.707, -14.716], [-4.904, 8.272, -14.688], [-8.225, 5.19, -14.649], [-6.985, 10.533, -14.669], [-10.428, 7.428, -14.619], [-2.708, 6.124, -14.666], [-5.46, 5.68, -14.621], [-3.386, 3.504, -14.574], [0.065, 6.557, -14.572], [-0.584, 3.911, -14.572], [-7.663, 7.896, -14.522], [2.252, 4.407, -14.458], [-9.032, 6.514, -12.741], [-3.623, 9.267, -12.65], [-0.042, 2.092, -12.683], [-8.047, 9.726, -12.518], [-3.926, 5.142, -12.574], [0.518, 5.063, -12.512], [-1.393, 7.531, -12.522], [-2.622, 2.099, -12.444], [-6.027, 7.409, -12.442], [-1.896, 7.101, -10.122], [-3.922, 5.729, -10.09], [-6.016, 7.042, -10.041], [-2.071, 1.478, -10.031], [-10.082, 7.238, -9.918], [0.038, 5.636, -9.966], [-0.005, 0.205, -9.832], [-8.132, 5.954, -9.612], [-1.926, 8.474, -8.059], [-6.031, 8.514, -8.025], [-2.046, 2.842, -8.002], [-3.998, 4.298, -8.079], [-10.066, 8.53, -7.935], [-8.037, 9.914, -8.025], [-0.04, 4.244, -7.998], [-7.992, 4.181, -8.006], [-6.011, 7.084, -6.011], [-2.004, 7.084, -6.011], [-10.018, 7.084, -6.011], [-2.004, 1.417, -6.011], [-8.014, 5.667, -6.011], [-4.007, 5.667, -6.011], [-8.014, 11.334, -6.011], [0.0, 5.667, -6.011], [-8.014, 4.25, -4.007], [-4.007, 4.25, -4.007], [-8.014, 9.918, -4.007], [0.0, 4.25, -4.007], [-6.011, 8.501, -4.007], [-2.004, 8.501, -4.007], [-10.018, 8.501, -4.007], [-2.004, 2.834, -4.007], [-6.011, 7.084, -2.004], [-2.004, 7.084, -2.004], [-10.018, 7.084, -2.004], [-2.004, 1.417, -2.004], [-8.014, 5.667, -2.004], [-4.007, 5.667, -2.004], [0.0, 0.0, -2.004], [0.0, 5.667, -2.004], [-8.014, 4.25, 0.0], [-4.007, 4.25, 0.0], [-8.014, 9.918, 0.0], [0.0, 4.25, 0.0], [-6.011, 8.501, 0.0], [-2.004, 8.501, 0.0], [-10.018, 8.501, 0.0], [-2.004, 2.834, 0.0], [-6.011, 7.084, 2.004], [-2.004, 7.084, 2.004], [-10.018, 7.084, 2.004], [-2.004, 1.417, 2.004], [-8.014, 5.667, 2.004], [-4.007, 5.667, 2.004], [-8.014, 11.334, 2.004], [0.0, 5.667, 2.004], [-8.014, 4.25, 4.007], [-4.007, 4.25, 4.007], [-8.014, 9.918, 4.007], [0.0, 4.25, 4.007], [-6.011, 8.501, 4.007], [-2.004, 8.501, 4.007], [2.004, 2.834, 4.007], [-2.004, 2.834, 4.007], [-6.011, 7.084, 6.011], [-2.004, 7.084, 6.011], [-10.018, 7.084, 6.011], [-2.004, 1.417, 6.011], [-8.014, 5.667, 6.011], [-4.007, 5.667, 6.011], [-8.014, 11.334, 6.011], [0.0, 5.667, 6.011], [-3.987, 4.267, 7.976], [-8.016, 9.907, 8.005], [-7.979, 4.249, 7.997], [0.006, 4.25, 8.032], [-1.966, 8.506, 7.997], [-2.004, 2.836, 8.024], [-10.02, 8.492, 8.027], [-5.988, 8.508, 8.026], [-3.968, 5.729, 9.946], [-8.046, 11.341, 9.992], [0.047, 5.654, 10.059], [-7.94, 5.626, 10.037], [-9.991, 6.987, 9.969], [-2.0, 1.426, 10.045], [-5.981, 7.147, 10.05], [-1.94, 7.095, 10.0], [-5.969, 3.254, 11.576], [-5.88, 8.782, 11.888], [-3.952, 4.447, 11.941], [-8.073, 9.919, 11.991], [-2.093, 2.966, 11.956], [0.086, 4.1, 12.008], [-9.947, 8.338, 11.962], [-7.932, 4.46, 12.127], [-8.415, 10.58, 14.302], [0.628, 4.483, 14.328], [-2.259, 1.8, 14.355], [-9.824, 7.186, 14.366], [-2.12, 5.782, 14.478], [-6.092, 8.424, 14.506], [-5.424, 3.298, 14.567], [2.207, 5.794, 16.378], [-8.277, 6.623, 16.398], [1.649, 3.174, 16.381], [-3.857, 2.296, 16.371], [-2.703, 7.511, 16.412], [-11.038, 6.191, 16.429], [-1.112, 2.764, 16.448], [-4.831, 9.72, 16.48], [-3.368, 4.88, 16.449], [-7.585, 9.278, 16.462], [-0.591, 5.345, 16.483], [-5.464, 7.084, 16.523], [-6.138, 4.53, 16.542], [-9.317, 7.744, 18.639], [-0.068, 1.649, 18.644], [-9.935, 5.144, 18.653], [-2.244, 3.81, 18.652], [-1.634, 6.447, 18.651], [1.153, 6.87, 18.662], [-3.782, 8.627, 18.69], [-8.719, 10.365, 18.668], [-6.549, 8.18, 18.69], [-5.021, 3.379, 18.679], [0.553, 4.264, 18.683], [-4.383, 5.995, 18.705], [-7.175, 5.587, 18.734], [-7.636, 9.282, 20.933], [-11.018, 6.228, 20.923], [2.24, 5.789, 20.926], [1.616, 3.172, 20.925], [-1.157, 2.728, 20.923], [-3.934, 2.288, 20.923], [-2.692, 7.527, 20.933], [-0.537, 5.344, 20.929], [-3.305, 4.908, 20.924], [-6.087, 4.479, 20.939], [-4.863, 9.712, 20.937], [-5.472, 7.098, 20.954], [-8.247, 6.67, 20.941], [-8.702, 10.366, 23.191], [-0.073, 1.646, 23.186], [1.158, 6.869, 23.187], [0.54, 4.257, 23.182], [-2.23, 3.82, 23.174], [-5.001, 3.383, 23.172], [-3.774, 8.619, 23.18], [-1.622, 6.425, 23.184], [-4.391, 6.002, 23.178], [-7.171, 5.572, 23.18], [-9.943, 5.137, 23.18], [-6.544, 8.198, 23.203], [-9.326, 7.759, 23.189]]}}, {"contact_face": "(100)", "contact_strains_percent": [3.2, -2.7], "area_angstrom2": 90.8, "formula": "Se56W72Zn50", "electron_barrier_eV": 0.93, "hole_barrier_eV": 1.36, "interface_energy_J_per_m2": 2.27, "rough_electron_barriers_at_the_semiconductors_upper_and_lower_faces_from_the_field_in_its_middle_eV": [0.99, 0.87], "k_mesh": [4, 2, 1], "largest_force_eV_per_angstrom": 0.015, "relaxation_settled": true, "thickest_mixed_layer_angstrom": 0.0, "contact_atoms": 72, "contact_atoms_over_3.6_angstrom_from_the_semiconductors": 41, "structure_from_the_learned_potential": {"lattice_angstrom": [[4.007, 5.667, 0.0], [-12.022, 5.667, 0.0], [-5.249, 2.136, 39.481]], "species": ["W", "W", "W", "W", "W", "W", "W", "W", "W", "W", "W", "W", "W", "W", "W", "W", "W", "W", "W", "W", "W", "W", "W", "W", "W", "W", "W", "Se", "Se", "Se", "Zn", "Se", "Zn", "Zn", "Se", "Se", "Se", "Se", "Se", "Se", "Zn", "Zn", "Zn", "Zn", "Zn", "Zn", "Zn", "Zn", "Se", "Se", "Se", "Se", "Se", "Se", "Se", "Se", "Zn", "Zn", "Zn", "Zn", "Se", "Se", "Se", "Se", "Zn", "Zn", "Zn", "Zn", "Se", "Se", "Se", "Se", "Zn", "Zn", "Zn", "Zn", "Se", "Se", "Se", "Se", "Zn", "Zn", "Zn", "Zn", "Se", "Se", "Se", "Se", "Zn", "Zn", "Zn", "Zn", "Se", "Se", "Se", "Se", "Zn", "Zn", "Zn", "Zn", "Se", "Se", "Se", "Se", "Zn", "Zn", "Zn", "Zn", "Se", "Se", "Se", "Se", "Zn", "Zn", "Zn", "Zn", "Zn", "Zn", "Zn", "Zn", "Se", "Se", "Se", "Se", "Se", "Se", "Se", "Zn", "Zn", "Zn", "Se", "Se", "Se", "W", "W", "W", "W", "W", "W", "W", "W", "W", "W", "W", "W", "W", "W", "W", "W", "W", "W", "W", "W", "W", "W", "W", "W", "W", "W", "W", "W", "W", "W", "W", "W", "W", "W", "W", "W", "W", "W", "W", "W", "W", "W", "W", "W", "W"], "cartesian_positions_angstrom": [[-10.118, 7.272, -17.326], [-7.0, 6.642, -17.292], [-1.233, 2.222, -17.316], [-0.771, 5.378, -17.3], [-3.453, 9.136, -17.284], [-6.567, 9.772, -17.278], [2.337, 4.746, -17.302], [-3.882, 6.005, -17.278], [-4.349, 2.835, -17.281], [-2.544, 4.109, -15.742], [-5.691, 4.725, -15.742], [0.087, 0.324, -15.784], [0.559, 3.462, -15.713], [-8.783, 5.403, -15.707], [-8.326, 8.541, -15.666], [-5.256, 7.884, -15.655], [-2.12, 7.252, -15.643], [1.037, 6.638, -15.649], [-10.237, 7.221, -14.276], [-6.94, 6.551, -14.204], [-1.176, 2.236, -14.183], [-4.342, 2.974, -14.169], [-3.924, 5.884, -14.141], [-0.754, 5.263, -14.17], [-3.534, 9.24, -14.129], [2.382, 4.71, -14.129], [-6.587, 10.019, -14.098], [-8.329, 8.324, -12.9], [0.053, 0.436, -12.61], [-5.708, 4.645, -12.621], [-2.092, 7.256, -12.684], [-2.528, 4.147, -12.645], [0.838, 6.854, -12.625], [-4.86, 7.561, -12.273], [0.682, 4.444, -12.107], [-4.958, 9.995, -12.066], [-2.079, 1.589, -10.086], [-6.028, 7.012, -10.075], [-1.973, 6.999, -10.082], [-9.973, 7.306, -10.029], [-8.187, 5.731, -9.977], [0.125, 5.67, -9.862], [0.018, 0.392, -9.85], [-4.005, 5.847, -9.593], [-6.032, 8.5, -8.052], [-2.051, 8.448, -8.054], [-1.991, 2.826, -8.0], [-9.949, 8.517, -7.975], [-8.022, 4.229, -8.059], [-7.99, 9.992, -8.092], [0.018, 4.214, -7.968], [-4.035, 4.163, -7.95], [-6.011, 7.084, -6.011], [-2.004, 7.084, -6.011], [-10.018, 7.084, -6.011], [-2.004, 1.417, -6.011], [-8.014, 5.667, -6.011], [-4.007, 5.667, -6.011], [-8.014, 11.334, -6.011], [0.0, 5.667, -6.011], [-8.014, 4.25, -4.007], [-4.007, 4.25, -4.007], [-8.014, 9.918, -4.007], [0.0, 4.25, -4.007], [-6.011, 8.501, -4.007], [-2.004, 8.501, -4.007], [-10.018, 8.501, -4.007], [-2.004, 2.834, -4.007], [-6.011, 7.084, -2.004], [-2.004, 7.084, -2.004], [-10.018, 7.084, -2.004], [-2.004, 1.417, -2.004], [-8.014, 5.667, -2.004], [-4.007, 5.667, -2.004], [0.0, 0.0, -2.004], [0.0, 5.667, -2.004], [-8.014, 4.25, 0.0], [-4.007, 4.25, 0.0], [-8.014, 9.918, 0.0], [0.0, 4.25, 0.0], [-6.011, 8.501, 0.0], [-2.004, 8.501, 0.0], [-10.018, 8.501, 0.0], [-2.004, 2.834, 0.0], [-6.011, 7.084, 2.004], [-2.004, 7.084, 2.004], [-10.018, 7.084, 2.004], [-2.004, 1.417, 2.004], [-8.014, 5.667, 2.004], [-4.007, 5.667, 2.004], [-8.014, 11.334, 2.004], [0.0, 5.667, 2.004], [-8.014, 4.25, 4.007], [-4.007, 4.25, 4.007], [-8.014, 9.918, 4.007], [0.0, 4.25, 4.007], [-6.011, 8.501, 4.007], [-2.004, 8.501, 4.007], [2.004, 2.834, 4.007], [-2.004, 2.834, 4.007], [-6.011, 7.084, 6.011], [-2.004, 7.084, 6.011], [-10.018, 7.084, 6.011], [-2.004, 1.417, 6.011], [-8.014, 5.667, 6.011], [-4.007, 5.667, 6.011], [-8.014, 11.334, 6.011], [0.0, 5.667, 6.011], [-4.044, 4.185, 7.955], [0.053, 4.273, 8.024], [-8.05, 4.212, 8.005], [-7.989, 9.944, 8.09], [-1.956, 2.869, 7.969], [-2.054, 8.453, 8.014], [-9.974, 8.507, 8.044], [-6.041, 8.452, 8.078], [0.053, 6.091, 9.622], [-4.01, 5.699, 9.796], [-8.063, 5.703, 9.878], [3.919, 5.857, 9.967], [-2.072, 7.097, 10.0], [-1.966, 1.667, 10.029], [-10.002, 7.154, 10.139], [-6.026, 7.038, 10.168], [-4.311, 4.001, 12.129], [-8.76, 4.496, 12.166], [-8.624, 10.271, 12.238], [-9.015, 7.802, 12.413], [-6.481, 4.612, 12.726], [-6.238, 7.373, 12.793], [0.282, 6.23, 12.65], [-0.292, 2.921, 12.999], [-2.924, 6.984, 13.062], [1.57, 4.612, 14.217], [-4.839, 2.423, 14.209], [-8.035, 6.137, 14.272], [-4.589, 5.492, 14.313], [-7.455, 9.424, 14.345], [-1.373, 5.103, 14.337], [-4.31, 8.756, 14.332], [-10.937, 6.882, 14.396], [-2.12, 1.75, 14.423], [-6.054, 7.465, 15.773], [-9.15, 8.126, 15.817], [-6.478, 4.337, 15.783], [-2.877, 6.899, 15.813], [-0.187, 3.116, 15.817], [-3.296, 3.738, 15.867], [-9.649, 4.946, 15.88], [3.331, 5.625, 15.897], [0.209, 6.243, 15.988], [-4.693, 5.616, 17.416], [-4.251, 8.748, 17.422], [-1.13, 8.158, 17.43], [-7.81, 6.22, 17.426], [1.55, 4.341, 17.462], [-1.562, 4.999, 17.466], [-7.372, 9.364, 17.473], [-10.92, 6.864, 17.484], [-1.985, 1.86, 17.49], [-9.14, 8.122, 19.023], [-9.587, 4.97, 19.023], [-6.028, 7.49, 18.99], [-0.226, 3.099, 19.032], [3.333, 5.612, 19.043], [-3.348, 3.738, 19.018], [0.216, 6.252, 19.054], [-6.472, 4.352, 18.992], [-2.912, 6.879, 18.998], [1.551, 4.356, 20.638], [-10.92, 6.869, 20.626], [-7.359, 9.384, 20.633], [-1.566, 4.992, 20.621], [-2.014, 1.843, 20.628], [-4.687, 5.62, 20.599], [-1.132, 8.139, 20.592], [-7.803, 6.238, 20.607], [-4.25, 8.76, 20.61]]}, "structure_relaxed_in_r2scan": {"lattice_angstrom": [[4.007, 5.667, 0.0], [-12.022, 5.667, 0.0], [-5.22, 2.159, 39.448]], "species": ["W", "W", "W", "W", "W", "W", "W", "W", "W", "W", "W", "W", "W", "W", "W", "W", "W", "W", "W", "W", "W", "W", "W", "W", "W", "W", "W", "Se", "Se", "Se", "Zn", "Se", "Zn", "Zn", "Se", "Se", "Se", "Se", "Se", "Se", "Zn", "Zn", "Zn", "Zn", "Zn", "Zn", "Zn", "Zn", "Se", "Se", "Se", "Se", "Se", "Se", "Se", "Se", "Zn", "Zn", "Zn", "Zn", "Se", "Se", "Se", "Se", "Zn", "Zn", "Zn", "Zn", "Se", "Se", "Se", "Se", "Zn", "Zn", "Zn", "Zn", "Se", "Se", "Se", "Se", "Zn", "Zn", "Zn", "Zn", "Se", "Se", "Se", "Se", "Zn", "Zn", "Zn", "Zn", "Se", "Se", "Se", "Se", "Zn", "Zn", "Zn", "Zn", "Se", "Se", "Se", "Se", "Zn", "Zn", "Zn", "Zn", "Se", "Se", "Se", "Se", "Zn", "Zn", "Zn", "Zn", "Zn", "Zn", "Zn", "Zn", "Se", "Se", "Se", "Se", "Se", "Se", "Se", "Zn", "Zn", "Zn", "Se", "Se", "Se", "W", "W", "W", "W", "W", "W", "W", "W", "W", "W", "W", "W", "W", "W", "W", "W", "W", "W", "W", "W", "W", "W", "W", "W", "W", "W", "W", "W", "W", "W", "W", "W", "W", "W", "W", "W", "W", "W", "W", "W", "W", "W", "W", "W", "W"], "cartesian_positions_angstrom": [[-10.136, 7.23, -17.32], [-7.02, 6.604, -17.305], [-1.259, 2.181, -17.327], [-0.79, 5.322, -17.306], [-3.481, 9.098, -17.289], [-6.58, 9.732, -17.271], [2.322, 4.694, -17.318], [-3.901, 5.954, -17.288], [-4.371, 2.796, -17.301], [-2.566, 4.049, -15.714], [-5.713, 4.683, -15.759], [0.086, 0.291, -15.79], [0.543, 3.425, -15.733], [-8.805, 5.354, -15.72], [-8.349, 8.502, -15.667], [-5.253, 7.84, -15.655], [-2.134, 7.202, -15.649], [1.001, 6.584, -15.674], [-10.29, 7.212, -14.26], [-6.946, 6.502, -14.228], [-1.175, 2.156, -14.23], [-4.419, 2.945, -14.192], [-3.945, 5.83, -14.166], [-0.794, 5.252, -14.181], [-3.522, 9.199, -14.14], [2.381, 4.697, -14.139], [-6.598, 10.001, -14.079], [-8.327, 8.238, -12.909], [0.045, 0.413, -12.582], [-5.744, 4.706, -12.592], [-2.133, 7.201, -12.661], [-2.498, 3.969, -12.687], [0.79, 6.844, -12.645], [-4.84, 7.506, -12.302], [0.71, 4.469, -12.071], [-5.004, 9.905, -12.037], [-2.063, 1.643, -10.055], [-6.05, 6.995, -10.05], [-1.978, 6.984, -10.086], [-9.957, 7.296, -10.025], [-8.192, 5.693, -9.973], [0.154, 5.696, -9.893], [0.01, 0.416, -9.859], [-4.017, 5.855, -9.566], [-6.048, 8.498, -8.065], [-2.048, 8.439, -8.071], [-1.966, 2.854, -7.984], [-9.947, 8.523, -7.986], [-8.026, 4.21, -8.039], [-7.989, 10.003, -8.091], [0.037, 4.242, -7.97], [-4.035, 4.157, -7.93], [-6.011, 7.084, -6.011], [-2.004, 7.084, -6.011], [-10.018, 7.084, -6.011], [-2.004, 1.417, -6.011], [-8.014, 5.667, -6.011], [-4.007, 5.667, -6.011], [-8.014, 11.334, -6.011], [0.0, 5.667, -6.011], [-8.014, 4.25, -4.007], [-4.007, 4.25, -4.007], [-8.014, 9.918, -4.007], [0.0, 4.25, -4.007], [-6.011, 8.501, -4.007], [-2.004, 8.501, -4.007], [-10.018, 8.501, -4.007], [-2.004, 2.834, -4.007], [-6.011, 7.084, -2.004], [-2.004, 7.084, -2.004], [-10.018, 7.084, -2.004], [-2.004, 1.417, -2.004], [-8.014, 5.667, -2.004], [-4.007, 5.667, -2.004], [0.0, 0.0, -2.004], [0.0, 5.667, -2.004], [-8.014, 4.25, 0.0], [-4.007, 4.25, 0.0], [-8.014, 9.918, 0.0], [0.0, 4.25, 0.0], [-6.011, 8.501, 0.0], [-2.004, 8.501, 0.0], [-10.018, 8.501, 0.0], [-2.004, 2.834, 0.0], [-6.011, 7.084, 2.004], [-2.004, 7.084, 2.004], [-10.018, 7.084, 2.004], [-2.004, 1.417, 2.004], [-8.014, 5.667, 2.004], [-4.007, 5.667, 2.004], [-8.014, 11.334, 2.004], [0.0, 5.667, 2.004], [-8.014, 4.25, 4.007], [-4.007, 4.25, 4.007], [-8.014, 9.918, 4.007], [0.0, 4.25, 4.007], [-6.011, 8.501, 4.007], [-2.004, 8.501, 4.007], [2.004, 2.834, 4.007], [-2.004, 2.834, 4.007], [-6.011, 7.084, 6.011], [-2.004, 7.084, 6.011], [-10.018, 7.084, 6.011], [-2.004, 1.417, 6.011], [-8.014, 5.667, 6.011], [-4.007, 5.667, 6.011], [-8.014, 11.334, 6.011], [0.0, 5.667, 6.011], [-4.048, 4.184, 7.94], [0.051, 4.26, 8.009], [-8.056, 4.226, 8.009], [-7.995, 9.937, 8.073], [-1.964, 2.87, 7.977], [-2.063, 8.465, 8.014], [-9.976, 8.488, 8.074], [-6.041, 8.455, 8.089], [0.042, 6.078, 9.606], [-4.035, 5.718, 9.775], [-8.077, 5.694, 9.926], [3.928, 5.864, 9.944], [-2.082, 7.092, 9.973], [-1.979, 1.651, 10.02], [-10.01, 7.171, 10.166], [-6.039, 7.048, 10.162], [-4.359, 3.976, 12.057], [-8.842, 4.52, 12.2], [-8.611, 10.278, 12.224], [-8.981, 7.854, 12.515], [-6.514, 4.608, 12.692], [-6.232, 7.33, 12.771], [0.272, 6.202, 12.616], [-0.271, 2.916, 13.009], [-2.935, 6.949, 13.026], [1.57, 4.598, 14.19], [-4.823, 2.425, 14.154], [-7.999, 6.122, 14.283], [-4.598, 5.45, 14.28], [-7.401, 9.408, 14.333], [-1.408, 5.127, 14.309], [-4.29, 8.729, 14.327], [-10.898, 6.834, 14.358], [-2.14, 1.78, 14.37], [-6.045, 7.465, 15.764], [-9.135, 8.116, 15.772], [-6.485, 4.336, 15.766], [-2.876, 6.879, 15.781], [-0.186, 3.079, 15.785], [-3.303, 3.718, 15.836], [-9.646, 4.945, 15.86], [3.334, 5.602, 15.864], [0.222, 6.227, 15.928], [-4.682, 5.603, 17.382], [-4.248, 8.727, 17.404], [-1.12, 8.145, 17.389], [-7.806, 6.209, 17.416], [1.565, 4.333, 17.415], [-1.545, 4.974, 17.447], [-7.358, 9.354, 17.451], [-10.917, 6.867, 17.446], [-1.986, 1.841, 17.436], [-9.138, 8.11, 18.991], [-9.579, 4.955, 18.995], [-6.023, 7.474, 18.964], [-0.22, 3.088, 18.99], [3.345, 5.599, 19.007], [-3.342, 3.722, 18.984], [0.227, 6.235, 19.013], [-6.466, 4.332, 18.965], [-2.904, 6.858, 18.96], [1.56, 4.336, 20.59], [-10.915, 6.852, 20.596], [-7.355, 9.37, 20.597], [-1.55, 4.97, 20.591], [-2.001, 1.83, 20.581], [-4.676, 5.595, 20.558], [-1.122, 8.122, 20.553], [-7.794, 6.221, 20.588], [-4.251, 8.742, 20.574]]}}, {"contact_face": "(100)", "contact_strains_percent": [3.2, -2.7], "area_angstrom2": 90.8, "formula": "Se60W70Zn52", "electron_barrier_eV": 1.11, "hole_barrier_eV": 1.18, "interface_energy_J_per_m2": 2.35, "rough_electron_barriers_at_the_semiconductors_upper_and_lower_faces_from_the_field_in_its_middle_eV": [0.69, 1.53], "k_mesh": [4, 4, 1], "largest_force_eV_per_angstrom": 0.127, "relaxation_settled": true, "thickest_mixed_layer_angstrom": 0.1, "contact_atoms": 70, "contact_atoms_over_3.6_angstrom_from_the_semiconductors": 39, "structure_from_the_learned_potential": {"lattice_angstrom": [[8.015, 5.667, 0.0], [-8.015, 5.667, 0.0], [4.749, -1.231, 41.48]], "species": ["W", "W", "W", "W", "W", "W", "W", "W", "W", "W", "W", "W", "W", "W", "W", "W", "W", "W", "W", "W", "W", "W", "W", "W", "W", "Zn", "Se", "Se", "Se", "Se", "Se", "Se", "Se", "Se", "Se", "Se", "Zn", "Zn", "Zn", "Zn", "Zn", "Zn", "Zn", "Zn", "Se", "Se", "Se", "Se", "Se", "Se", "Se", "Se", "Zn", "Zn", "Zn", "Zn", "Se", "Se", "Se", "Se", "Zn", "Zn", "Zn", "Zn", "Se", "Se", "Se", "Se", "Zn", "Zn", "Zn", "Zn", "Se", "Se", "Se", "Se", "Zn", "Zn", "Zn", "Zn", "Se", "Se", "Se", "Se", "Zn", "Zn", "Zn", "Zn", "Se", "Se", "Se", "Se", "Zn", "Zn", "Zn", "Zn", "Se", "Se", "Se", "Se", "Zn", "Zn", "Zn", "Zn", "Se", "Se", "Se", "Se", "Zn", "Zn", "Zn", "Zn", "Zn", "Zn", "Zn", "Se", "Se", "Se", "Zn", "Se", "Zn", "Se", "Zn", "Zn", "Se", "Se", "Zn", "Se", "Zn", "Se", "Se", "Zn", "Se", "Zn", "Se", "Se", "Se", "W", "W", "W", "W", "W", "W", "W", "W", "W", "W", "W", "W", "W", "W", "W", "W", "W", "W", "W", "W", "W", "W", "W", "W", "W", "W", "W", "W", "W", "W", "W", "W", "W", "W", "W", "W", "W", "W", "W", "W", "W", "W", "W", "W", "W"], "cartesian_positions_angstrom": [[-0.913, 7.045, -17.406], [1.77, 5.162, -17.407], [-0.04, 2.621, -17.4], [0.871, 9.565, -17.39], [-5.363, 6.408, -17.376], [-3.6, 8.941, -17.369], [-2.728, 4.517, -17.361], [6.194, 5.78, -17.363], [3.543, 7.666, -17.343], [-0.509, 4.831, -15.878], [-1.362, 9.221, -15.842], [2.172, 2.98, -15.814], [1.325, 7.352, -15.809], [-3.13, 6.754, -15.776], [4.002, 5.502, -15.782], [-2.241, 2.289, -15.756], [-7.583, 6.11, -15.738], [-4.941, 4.196, -15.732], [1.738, 5.186, -14.372], [-5.33, 6.434, -14.324], [-0.02, 2.836, -14.293], [-0.744, 6.837, -14.29], [-2.767, 4.517, -14.264], [0.666, 9.574, -14.266], [6.249, 5.671, -14.242], [-3.601, 8.95, -14.239], [-2.154, 2.297, -13.075], [-5.105, 4.168, -13.027], [-3.006, 6.82, -12.977], [3.878, 5.286, -12.977], [0.045, 4.944, -12.481], [-0.62, 10.189, -12.197], [-6.017, 7.132, -10.242], [2.011, 7.217, -10.155], [6.006, 7.179, -9.992], [-1.997, 7.156, -10.012], [-0.026, 11.453, -10.0], [0.039, 5.88, -9.846], [3.98, 6.049, -9.546], [-4.031, 6.03, -9.537], [1.97, 2.743, -8.136], [1.957, 8.465, -8.074], [-1.97, 2.853, -8.013], [-1.964, 8.52, -8.022], [0.012, 9.951, -8.044], [0.033, 4.252, -8.036], [3.979, 4.205, -8.002], [-4.027, 4.217, -7.975], [2.004, 7.084, -6.011], [-2.004, 7.084, -6.011], [-2.004, 1.417, -6.011], [2.004, 1.417, -6.011], [-4.007, 5.667, -6.011], [0.0, 0.0, -6.011], [0.0, 5.667, -6.011], [4.007, 5.667, -6.011], [-4.007, 4.25, -4.007], [0.0, 9.918, -4.007], [0.0, 4.25, -4.007], [4.007, 4.25, -4.007], [-2.004, 8.501, -4.007], [2.004, 2.834, -4.007], [2.004, 8.501, -4.007], [-2.004, 2.834, -4.007], [-2.004, 7.084, -2.004], [2.004, 1.417, -2.004], [2.004, 7.084, -2.004], [-2.004, 1.417, -2.004], [0.0, 0.0, -2.004], [4.007, 5.667, -2.004], [-4.007, 5.667, -2.004], [0.0, 5.667, -2.004], [0.0, 9.918, 0.0], [4.007, 4.25, 0.0], [-4.007, 4.25, 0.0], [0.0, 4.25, 0.0], [2.004, 2.834, 0.0], [-2.004, 2.834, 0.0], [-2.004, 8.501, 0.0], [2.004, 8.501, 0.0], [2.004, 1.417, 2.004], [-2.004, 1.417, 2.004], [-2.004, 7.084, 2.004], [2.004, 7.084, 2.004], [4.007, 5.667, 2.004], [0.0, 5.667, 2.004], [0.0, 0.0, 2.004], [-4.007, 5.667, 2.004], [4.007, 4.25, 4.007], [0.0, 4.25, 4.007], [0.0, 9.918, 4.007], [-4.007, 4.25, 4.007], [-2.004, 2.834, 4.007], [2.004, 8.501, 4.007], [2.004, 2.834, 4.007], [-2.004, 8.501, 4.007], [-2.004, 1.417, 6.011], [2.004, 7.084, 6.011], [2.004, 1.417, 6.011], [-2.004, 7.084, 6.011], [0.0, 5.667, 6.011], [-4.007, 5.667, 6.011], [4.007, 5.667, 6.011], [0.0, 0.0, 6.011], [4.014, 4.238, 7.99], [-0.006, 9.91, 8.008], [0.009, 4.225, 8.004], [-4.016, 4.272, 8.066], [-2.015, 2.843, 8.002], [2.009, 8.507, 8.002], [-2.014, 8.481, 8.001], [2.026, 2.806, 8.031], [0.02, 11.401, 9.94], [4.049, 5.66, 9.966], [-0.006, 5.67, 9.962], [2.004, 7.032, 9.981], [6.022, 7.12, 10.027], [-2.039, 7.016, 10.015], [-4.064, 5.572, 10.167], [-5.979, 7.106, 10.114], [-1.998, 8.79, 11.606], [0.068, 9.999, 11.937], [2.079, 3.101, 11.922], [1.908, 8.44, 11.91], [4.091, 4.396, 12.008], [-0.002, 4.355, 12.005], [-1.964, 2.864, 12.018], [-4.097, 4.095, 12.201], [-7.264, 5.729, 14.038], [-1.072, 1.715, 14.109], [-2.337, 6.366, 14.174], [-0.407, 4.952, 14.427], [1.237, 7.693, 14.533], [-4.952, 4.64, 14.642], [2.16, 2.91, 14.603], [3.854, 5.914, 14.905], [-1.559, 9.586, 14.966], [-1.034, 7.385, 16.188], [-0.072, 2.952, 16.198], [1.619, 5.55, 16.205], [0.768, 9.748, 16.23], [6.08, 6.209, 16.244], [-2.83, 4.949, 16.266], [3.286, 8.032, 16.258], [4.12, 3.659, 16.277], [-5.569, 6.754, 16.286], [-0.623, 5.164, 17.728], [-2.404, 2.682, 17.736], [0.297, 0.758, 17.752], [-3.313, 7.073, 17.75], [-1.51, 9.588, 17.739], [-5.058, 4.543, 17.78], [3.848, 5.82, 17.772], [1.168, 7.667, 17.808], [2.039, 3.306, 17.824], [-1.072, 7.378, 19.352], [-0.179, 2.978, 19.359], [6.065, 6.133, 19.357], [0.709, 9.902, 19.357], [1.602, 5.49, 19.369], [4.28, 3.611, 19.367], [-2.838, 4.863, 19.373], [3.395, 8.025, 19.372], [-5.521, 6.742, 19.38], [0.269, 0.77, 20.938], [2.046, 3.29, 20.95], [3.836, 5.811, 20.923], [-5.071, 4.548, 20.943], [-3.288, 7.069, 20.927], [-1.511, 9.59, 20.917], [-2.395, 2.663, 20.927], [-0.622, 5.181, 20.933], [1.158, 7.697, 20.939], [0.718, 9.904, 22.517], [-5.522, 6.75, 22.532], [4.274, 3.606, 22.512], [3.391, 8.012, 22.519], [-2.846, 4.867, 22.548], [-1.062, 7.386, 22.516], [6.064, 6.127, 22.519], [-0.18, 2.984, 22.538], [1.604, 5.489, 22.525]]}, "structure_relaxed_in_r2scan": {"lattice_angstrom": [[8.015, 5.667, 0.0], [-8.015, 5.667, 0.0], [4.881, -1.378, 41.468]], "species": ["W", "W", "W", "W", "W", "W", "W", "W", "W", "W", "W", "W", "W", "W", "W", "W", "W", "W", "W", "W", "W", "W", "W", "W", "W", "Zn", "Se", "Se", "Se", "Se", "Se", "Se", "Se", "Se", "Se", "Se", "Zn", "Zn", "Zn", "Zn", "Zn", "Zn", "Zn", "Zn", "Se", "Se", "Se", "Se", "Se", "Se", "Se", "Se", "Zn", "Zn", "Zn", "Zn", "Se", "Se", "Se", "Se", "Zn", "Zn", "Zn", "Zn", "Se", "Se", "Se", "Se", "Zn", "Zn", "Zn", "Zn", "Se", "Se", "Se", "Se", "Zn", "Zn", "Zn", "Zn", "Se", "Se", "Se", "Se", "Zn", "Zn", "Zn", "Zn", "Se", "Se", "Se", "Se", "Zn", "Zn", "Zn", "Zn", "Se", "Se", "Se", "Se", "Zn", "Zn", "Zn", "Zn", "Se", "Se", "Se", "Se", "Zn", "Zn", "Zn", "Zn", "Zn", "Zn", "Zn", "Se", "Se", "Se", "Zn", "Se", "Zn", "Se", "Zn", "Zn", "Se", "Se", "Zn", "Se", "Zn", "Se", "Se", "Zn", "Se", "Zn", "Se", "Se", "Se", "W", "W", "W", "W", "W", "W", "W", "W", "W", "W", "W", "W", "W", "W", "W", "W", "W", "W", "W", "W", "W", "W", "W", "W", "W", "W", "W", "W", "W", "W", "W", "W", "W", "W", "W", "W", "W", "W", "W", "W", "W", "W", "W", "W", "W"], "cartesian_positions_angstrom": [[-0.916, 7.045, -17.434], [1.749, 5.173, -17.441], [-0.051, 2.631, -17.426], [0.843, 9.572, -17.407], [-5.377, 6.409, -17.41], [-3.626, 8.958, -17.367], [-2.745, 4.529, -17.396], [6.193, 5.786, -17.393], [3.525, 7.674, -17.374], [-0.516, 4.843, -15.913], [-1.357, 9.231, -15.872], [2.124, 2.981, -15.861], [1.321, 7.354, -15.842], [-3.119, 6.752, -15.821], [4.003, 5.51, -15.825], [-2.267, 2.325, -15.807], [-7.605, 6.131, -15.774], [-4.967, 4.2, -15.797], [1.748, 5.174, -14.39], [-5.289, 6.41, -14.372], [-0.112, 2.848, -14.309], [-0.758, 6.786, -14.31], [-2.817, 4.549, -14.286], [0.621, 9.657, -14.263], [6.27, 5.74, -14.278], [-3.708, 8.921, -14.326], [-2.238, 2.332, -13.078], [-5.121, 4.154, -13.082], [-3.032, 6.833, -12.998], [3.872, 5.289, -13.036], [0.102, 4.922, -12.494], [-0.636, 10.224, -12.198], [-6.012, 7.144, -10.237], [2.014, 7.216, -10.161], [6.006, 7.182, -10.006], [-1.993, 7.157, -10.012], [-0.013, 11.462, -9.994], [0.045, 5.907, -9.772], [3.982, 6.039, -9.542], [-4.032, 6.033, -9.522], [1.974, 2.741, -8.133], [1.956, 8.461, -8.078], [-1.976, 2.847, -8.019], [-1.964, 8.525, -8.023], [0.013, 9.95, -8.04], [0.031, 4.239, -8.015], [3.982, 4.205, -7.995], [-4.029, 4.213, -7.972], [2.004, 7.084, -6.011], [-2.004, 7.084, -6.011], [-2.004, 1.417, -6.011], [2.004, 1.417, -6.011], [-4.007, 5.667, -6.011], [0.0, 0.0, -6.011], [0.0, 5.667, -6.011], [4.007, 5.667, -6.011], [-4.007, 4.25, -4.007], [0.0, 9.918, -4.007], [0.0, 4.25, -4.007], [4.007, 4.25, -4.007], [-2.004, 8.501, -4.007], [2.004, 2.834, -4.007], [2.004, 8.501, -4.007], [-2.004, 2.834, -4.007], [-2.004, 7.084, -2.004], [2.004, 1.417, -2.004], [2.004, 7.084, -2.004], [-2.004, 1.417, -2.004], [0.0, 0.0, -2.004], [4.007, 5.667, -2.004], [-4.007, 5.667, -2.004], [0.0, 5.667, -2.004], [0.0, 9.918, 0.0], [4.007, 4.25, 0.0], [-4.007, 4.25, 0.0], [0.0, 4.25, 0.0], [2.004, 2.834, 0.0], [-2.004, 2.834, 0.0], [-2.004, 8.501, 0.0], [2.004, 8.501, 0.0], [2.004, 1.417, 2.004], [-2.004, 1.417, 2.004], [-2.004, 7.084, 2.004], [2.004, 7.084, 2.004], [4.007, 5.667, 2.004], [0.0, 5.667, 2.004], [0.0, 0.0, 2.004], [-4.007, 5.667, 2.004], [4.007, 4.25, 4.007], [0.0, 4.25, 4.007], [0.0, 9.918, 4.007], [-4.007, 4.25, 4.007], [-2.004, 2.834, 4.007], [2.004, 8.501, 4.007], [2.004, 2.834, 4.007], [-2.004, 8.501, 4.007], [-2.004, 1.417, 6.011], [2.004, 7.084, 6.011], [2.004, 1.417, 6.011], [-2.004, 7.084, 6.011], [0.0, 5.667, 6.011], [-4.007, 5.667, 6.011], [4.007, 5.667, 6.011], [0.0, 0.0, 6.011], [4.018, 4.234, 7.983], [-0.005, 9.92, 8.014], [0.007, 4.225, 8.01], [-4.02, 4.279, 8.067], [-2.02, 2.847, 8.002], [2.008, 8.517, 7.987], [-2.008, 8.485, 7.993], [2.022, 2.806, 8.039], [0.034, 11.391, 9.976], [4.07, 5.655, 9.964], [-0.027, 5.657, 9.984], [2.007, 6.993, 9.925], [6.039, 7.121, 10.022], [-2.047, 7.019, 9.997], [-4.084, 5.594, 10.172], [-5.994, 7.141, 10.138], [-1.976, 8.826, 11.547], [0.093, 9.97, 11.957], [2.034, 3.148, 11.965], [1.942, 8.456, 11.794], [4.097, 4.392, 11.999], [-0.032, 4.438, 12.095], [-1.931, 2.868, 12.026], [-4.08, 4.077, 12.163], [-7.141, 5.699, 14.168], [-0.97, 1.642, 14.055], [-2.576, 6.276, 14.315], [-0.465, 4.906, 14.588], [1.381, 7.573, 14.521], [-4.82, 4.406, 14.632], [2.18, 2.963, 14.61], [4.029, 5.852, 14.889], [-1.439, 9.447, 14.912], [-1.06, 7.279, 16.241], [-0.021, 2.806, 16.181], [1.801, 5.283, 16.174], [0.862, 9.589, 16.193], [6.241, 6.087, 16.214], [-2.705, 4.697, 16.282], [3.381, 7.904, 16.24], [4.227, 3.527, 16.268], [-5.408, 6.686, 16.247], [-0.499, 5.031, 17.706], [-2.291, 2.525, 17.753], [0.429, 0.642, 17.717], [-3.198, 6.959, 17.767], [-1.408, 9.475, 17.71], [-4.945, 4.431, 17.727], [3.948, 5.684, 17.742], [1.256, 7.532, 17.755], [2.159, 3.16, 17.812], [-0.957, 7.242, 19.335], [-0.069, 2.843, 19.347], [6.178, 5.999, 19.331], [0.828, 9.766, 19.315], [1.712, 5.356, 19.345], [4.397, 3.473, 19.341], [-2.735, 4.728, 19.355], [3.491, 7.886, 19.33], [-5.409, 6.605, 19.354], [0.393, 0.629, 20.903], [2.164, 3.156, 20.917], [3.951, 5.675, 20.885], [-4.957, 4.403, 20.908], [-3.176, 6.929, 20.905], [-1.391, 9.452, 20.877], [-2.289, 2.523, 20.905], [-0.511, 5.044, 20.9], [1.267, 7.557, 20.902], [0.835, 9.77, 22.476], [-5.407, 6.612, 22.491], [4.391, 3.471, 22.476], [3.501, 7.879, 22.471], [-2.73, 4.73, 22.511], [-0.941, 7.256, 22.475], [6.181, 5.996, 22.474], [-0.069, 2.843, 22.497], [1.715, 5.36, 22.49]]}}], "notes_on_the_results": {"notes": ["in cells 1, 2, 3 and 4 the two interfaces together are rich in the semiconductor's anions, as the search could choose among a face's endings and add atoms; a real contact with fewer to draw on could have another barrier", "the chemical potentials given are in the middle of the range that the two crystals allow; the search could add or remove atoms at those, as if from a reservoir, and the interface energy includes what that gained; had the two crystals been their only source, with pure elements left over, the same cells would give about 2.7 J/m², or less if those elements reacted in turn", "at electron barriers under 0.22 eV the Fermi level is inside r²SCAN's own conduction band, whose electrons may hold the barrier up", "the calculated gap is 0.2 to 0.4 eV narrower than the measured one"]}, "run_times": ["structure search with the learned potential PET-MAD, 5 runs (98 to 190 atoms): 370 to 786 s each on 16 vCPUs (AMD EPYC, Intel Xeon).", "r²SCAN relaxation in our DFT code, 2 runs (98 to 178 atoms): 220 to 910 s each on 16 vCPUs (Intel Xeon).", "r²SCAN single point in our DFT code (98 atoms): 1,439 s on 16 vCPUs (Intel Xeon).", "r²SCAN relaxation in our DFT code, 2 runs (182 to 190 atoms): 847 to 1,007 s each on 60 vCPUs (AMD EPYC).", "r²SCAN single point in our DFT code, 3 runs (178 to 190 atoms): 141 to 327 s each on 60 vCPUs (AMD EPYC)."]}